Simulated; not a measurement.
{"formula": "CuClF4", "space_group": "P2/c", "property": "Bader charges", "method": {"name": "r²SCAN+rVV10, with Bader's analysis of the density", "program": "our DFT code", "known_error": "In our tests on over 100 crystals, our DFT code's and VASP's mean charges of an element differed by 0.01 e in the median, and by about 0.3 e at most, in perchlorates, where our DFT code's match a calculation with all the electrons."}, "notes": ["Sites are numbered by element in the order of the structure's list, and are given only where an element's atoms differ by 0.05 e or more.", "A Bader charge is not an oxidation state: in a salt it's usually smaller, and in an alloy it also counts how the atoms share the space.", "Our own script averages the atoms' charges, and gives any maximum of the density on a bond between two like atoms of a non-metal or metalloid to those atoms.", "The remaining notes are on the crystal's structure and ground state.", "Without a U, the gap in r²SCAN+rVV10 of a compound with moments on an open d shell can be several times too narrow.", "r²SCAN+rVV10 can choose the wrong magnetic order, or give one to a crystal that really has none."], "structure": {"cell": {"a": 6.152, "b": 5.967, "c": 5.025, "beta": 110.21}, "sites": [["Cu", "2e", 0, 0.1181, 0.25], ["Cl", "2f", 0.5, 0.3264, 0.25], ["F", "4g", 0.1795, 0.1029, 0.64], ["F", "4g", 0.1844, 0.3508, 0.1736]], "relaxed_in": "r²SCAN+rVV10", "starting_structure": "a calculated one from the Alexandria database"}, "values": {"mean_charges_e": {"Cu": 1.69, "Cl": 0.51, "F": -0.55}, "charges_of_unlike_sites_e": {"F1": -0.61, "F2": -0.49}, "mean_basin_volumes_Å3": {"Cu": 7.3, "Cl": 23.8, "F": 13.8}}, "ground_state": {"method": "r²SCAN+rVV10", "program": "our DFT code", "energy_above_hull_meV_per_atom": 88, "magnetic_order": "antiferromagnetic"}, "notes_on_the_results": {"notes": ["The remaining notes are on the crystal's structure and ground state.", "The crystal's relaxation began in space group P-1 with 12 atoms in the primitive cell, and ended within 0.03 Å of the higher symmetry of space group P2/c."]}, "run_times": {"this_property": ["Our DFT code, r²SCAN+rVV10 single point with Bader charges (24 atoms, 120 k-points, spin-polarised): 2.3 min on 16 vCPUs (Intel Xeon)."]}}